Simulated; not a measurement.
{"formula": "Na3Co2SbO6", "space_group": "C2/m", "property": "relaxed structure and formation energy", "method": {"name": "r²SCAN+U (U = 2.3 eV on Co)", "program": "dft", "known_error": "On oxides and halides with a U in our tests, it missed measured formation enthalpies by 0.03 eV per atom and volumes by 1% on average. Its competing phases and elements may have used any of our builds. Put on one zero, their energies agreed within 0.13 meV per atom in nine of ten, but about one magnetic run in fifty ended in another state."}, "notes": ["A learned potential took the relaxation's first steps, and DFT finished it. No distortion of lower symmetry was looked for, except any that an order of spins or orbitals brings, so the crystal may be unstable against one.", "The values with spin–orbit coupling rest on a further run, with no atom moved and the spins started along c. All the others leave it out.", "The hull is built from a list of measured and predicted phases of these elements, in the same method. Most of those were relaxed by a learned potential and then loosely by DFT, which in a few left the potential's cell as it was.", "The energies of the metals with a U, and of O₂, F₂ and Cl₂, each have a shift that is fitted to measured formation enthalpies.", "A label such as Na1 counts that element's sites, in the structure's order.", "The formation energy is relative to bcc Na, Co's fitted energy, rhombohedral Sb and O₂'s fitted energy.", "In our tests on oxides, the gap in r²SCAN with a U missed measured ones by 0.5 eV on average, and was about as often too wide as too narrow.", "r²SCAN+U can choose the wrong magnetic order, or give one to a crystal that really has none."], "caution": "Some of these results are doubtful; see the notes after them.", "structure": {"cell": {"a": 5.376, "b": 9.295, "c": 5.617, "beta": 108.65}, "sites": [["Na", "2a", 0, 0, 0], ["Na", "4g", 0, 0.3261, 0], ["Co", "4h", 0, 0.1662, 0.5], ["Sb", "2d", 0, 0.5, 0.5], ["O", "4i", 0.2546, 0, 0.7052], ["O", "8j", 0.2259, 0.3426, 0.7061]], "relaxed_in": "r²SCAN+U (U = 2.3 eV on Co)", "before_relaxation": {"source": "a calculated one from the Materials Project", "space_group": "C2/m", "cell": {"a": 5.441, "b": 9.378, "c": 5.723, "beta": 108.73}, "sites": [["Na", "2a", 0, 0, 0], ["Na", "4g", 0, 0.3264, 0], ["Co", "4h", 0, 0.1661, 0.5], ["Sb", "2d", 0, 0.5, 0.5], ["O", "4i", 0.2535, 0, 0.7033], ["O", "8j", 0.2261, 0.3421, 0.7056]]}}, "values": {"formation_energy_eV_per_atom": -1.73, "energy_above_hull_meV_per_atom": 0, "band_gap_eV": 2.25, "gap_is_direct": false, "least_direct_gap_eV": 2.48, "density_g_per_cm3": 5.05, "volume_Å3_per_atom": 11.08, "magnetic_order": "ferromagnetic", "kind_of_order_is_decided_in_this_method": false, "net_moment_μB_per_formula_unit": 6.0, "formation_energy_with_spin_orbit_eV_per_atom": -1.727, "band_gap_with_spin_orbit_eV": 2.25, "dimensions_of_bonding": 3, "is_polar": false, "nearest_neighbours_Å": {"Sb–O": 2.01, "Co–O": 2.14, "Na–O": 2.34}, "neighbours": {"Na1": "6 O (4 at 2.34 and 2 at 2.46 Å) [NaO₆ octahedron, angles 77 to 103°]", "Na2": "6 O (2 at 2.35, 2 at 2.39 and 2 at 2.41 Å) [NaO₆ octahedron, angles 76 to 101°]", "Co": "6 O (2 at 2.14 and 4 at 2.15 Å) [CoO₆ octahedron, angles 80 to 97°]", "Sb": "6 O at 2.01 Å [SbO₆ octahedron, angles 87 to 93°]", "O1": "1 Sb at 2.01 Å, 2 Co at 2.14 Å and 3 Na (2 at 2.39 and 1 at 2.46 Å)", "O2": "1 Sb at 2.01 Å, 2 Co at 2.15 Å and 3 Na (1 at 2.34, 1 at 2.35 and 1 at 2.41 Å)"}, "shortest_distances_of_other_pairs_Å": {"Na–Na": 3.03, "Co–Co": 3.09, "Co–Sb": 3.1, "Na–Co": 3.18, "Na–Sb": 3.21}, "lowest_mixture_of_other_formulas": [{"formula": "Na3SbO4", "space_group": "P2/c", "share_of_atoms": 0.667, "formation_energy_eV_per_atom": -1.903, "structure_is_from": "the Materials Project"}, {"formula": "CoO", "space_group": "P6_3mc", "share_of_atoms": 0.333, "formation_energy_eV_per_atom": -1.233, "structure_is_from": "the Materials Project"}], "energy_above_that_mixture_meV_per_atom": -50}, "measured": ["The measured magnetic order is antiferromagnetic, in a zigzag pattern, at 4 K, by neutron diffraction, on a single crystal (Yan et al., arXiv:1905.09365, 2019).", "The measured Néel temperature is 6.7 K, though samples vary from 4.4 to 8.3 K, by heat capacity, on a pressed powder (Vavilova et al., arXiv:2209.00846, 2022).", "A real order can be non-collinear, or repeat over a longer distance than any of the few arrangements that are calculated."], "notes_on_the_results": {"notes": ["Another state ties with parallel spins, which are shown by convention.", "The lowest orders that were compared lie within 1 meV per magnetic atom of each other, so in this method the crystal would order only below about 10 K, if at all, unless other pairs of spins couple more strongly.", "Through its 6 O, each Na shares edges with 6 Na, 4 Co and 2 Sb, and corners with 4 Co and 2 Sb. Through its 6 O, Co shares edges with 6 Na, 3 Co and 3 Sb, and corners with 6 Na. Through its 6 O, Sb shares edges with 6 Na and 6 Co, and corners with 6 Na.", "The CoO in the mixture lies 4 meV per atom below its usual form, which is in space group Fm-3m (COD 1533087).", "No other structure of this formula was found to lie lower.", "The relaxed crystal is itself among the listed phases, one from the Materials Project, and the Materials Project or the COD lists a sample in its space group.", "The magnetic order is undecided, since the lowest states are too close to rank with confidence.", "The gap depends on the order: in r²SCAN+U and on the same k-points, another state, with opposed spins and no net moment, has a gap that is 0.05 eV wider.", "Occupations of the d shells' natural orbitals, out of 1 for each spin, with U = 2.3 eV on Co: Co, majority 1.00 × 5 and minority 0.99 × 2, 0.12 × 2, 0.03.", "The electrons with a U may settle in several states, and this is the lowest that a search found in this cell.", "The band gap is indirect, from the zone-boundary point k = (0.5, 0.5, 0) to Γ. Both edges of the gap belong to the minority spin. The least direct gap within one spin lies at Γ. Here k is in the reciprocal axes of the conventional cell."]}, "run_times": {"relaxation_and_ground_state": ["r²SCAN+U single point, 14 runs: from 6 s (12 atoms, 36 k-points, spin-polarised, light settings) to 28 s (12 atoms, 84 k-points, spin-polarised) on 4 vCPUs (AMD EPYC), summing to 3.2 min.", "r²SCAN+U single point, 12 runs (spin-polarised): from 8 s (24 atoms, 42 k-points, light settings) to 14 s (24 atoms, 144 k-points) on 16 vCPUs (AMD EPYC), summing to 2.1 min.", "r²SCAN+U search for the lowest filling of the orbitals, 2 runs (12 atoms, 3×3×3 k-mesh, spin-polarised, light settings): 7 s to 2.5 min each on 4 vCPUs (AMD EPYC).", "r²SCAN+U relaxation (12 atoms, 84 k-points, spin-polarised, 6 steps): 12 s on 16 vCPUs (AMD EPYC).", "r²SCAN+U single point with band energies, 2 runs (12 atoms, 288 k-points, spin-polarised): 13 s (bands at 35 k-points) and 17 s (bands at 151 k-points) on 16 vCPUs (AMD EPYC).", "r²SCAN+U single point with band energies (12 atoms, 45 k-points, bands at 14 k-points, spin-polarised): 12 s on 4 vCPUs (AMD EPYC).", "r²SCAN+U+SOC single point with band energies (12 atoms, 45 k-points, bands at 14 k-points): 31 s on 16 vCPUs (AMD EPYC).", "Together these used 77 vCPU-minutes."]}}